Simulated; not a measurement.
{"formula": "CdS", "space_group": "P6_3mc", "property": "a first look at the phonon spectrum and its stability", "method": {"name": "harmonic phonons in a learned potential, starting from the crystal as relaxed in r²SCAN+rVV10", "program": "the learned potential PET-OMAD", "settings": {"potential": "PET-OMAD"}, "run_in": "PET-OMAD", "by_quantity": ["standard entropy: PET-OMAD, harmonic, on a structure that the potential relaxed and DFT didn't, at 298 K", "heat capacity: PET-OMAD, harmonic, at constant volume, on a structure that the potential relaxed and DFT didn't, at 298 K", "highest phonon at Γ without LO–TO splitting: PET-OMAD, harmonic, on a structure that the potential relaxed and DFT didn't"], "in_general": "The potential, and not DFT, relaxes the crystal. Force constants come from moving each atom in a supercell. A potential has no electric fields or spins, so the LO–TO splitting is missing. In PET-MAD, 14 of 217 non-magnetic crystals known at room temperature have imaginary modes, and nine in ten of the stable ones' entropies lie within 8% of measured ones (CRC Handbook; Robie and Hemingway, 1995). The potential gives the forces, and no DFT is run. Our own scripts relax the crystal, and find the force constants and frequencies at the calculated wavevectors. phonopy interpolates, and the scripts sum over its modes."}, "notes": ["Dispersion: every mode's frequency in cm⁻¹ along three lines from Γ, in the reciprocal axes of the conventional cell, up to the wave that doubles the primitive cell. A point with * is interpolated."], "values": {"has_no_imaginary_phonon_by_a_learned_potential": true, "lowest_optical_phonon_at_Γ_(negative_if_imaginary)_by_a_learned_potential_in_cm⁻¹": 41, "highest_phonon_at_Γ_without_the_LO_shift_by_a_learned_potential_in_cm⁻¹": 294, "lowest_phonon_among_the_waves_that_double_the_cell_(negative_if_imaginary)_by_a_learned_potential_in_cm⁻¹": 34, "most_imaginary_phonon_(negative_or_0_if_there_is_none)_by_a_learned_potential_in_cm⁻¹": 0, "top_of_the_phonon_spectrum_by_a_learned_potential_in_cm⁻¹": 300, "mean_phonon_frequency_by_a_learned_potential_in_cm⁻¹": 173, "ratio_of_the_lowest_phonon_gap's_upper_edge_to_its_lower_(1_if_there_is_no_gap)_by_a_learned_potential": 1.63, "zero-point_energy_by_a_learned_potential_in_meV_per_atom": 32.1, "vibrational_entropy_at_298_K_by_a_learned_potential_in_J/(K·mol_of_atoms)": 36.5, "harmonic_heat_capacity_at_298_K_by_a_learned_potential_in_J/(K·mol_of_atoms)": 23.2}, "structure": {"cell": {"a": 4.146, "c": 6.731}, "sites": [["Cd", "2b", "1/3", "2/3", 0], ["S", "2b", "1/3", "2/3", 0.3773]], "relaxed_in": "r²SCAN+rVV10", "starting_structure": "a measured one from the Crystallography Open Database"}, "notes_on_the_results": {"notes": ["Harmonic phonons in the learned potential PET-OMAD, which learned PBEsol, from moving each atom in a supercell at least 16 Å across. The potential itself relaxed the crystal, to 24.75 Å³ per atom, and every value here is for that structure, which DFT didn't relax. The potential has no electric fields, so a polar insulator's LO–TO splitting is missing, and the top of its spectrum may be too low.", "Stability: no mode is imaginary at the wavevectors that were calculated, and the interpolation finds none between them, though it can miss a weak instability to a uniform strain.", "At Γ the optical modes are at 41 (×2), 134, 228, 235 (×2), 249 (×2) and 294 cm⁻¹. The whole spectrum's top is 300 cm⁻¹.", "On the zone's boundary, where a wave doubles the cell, the lowest mode at each point is 34 cm⁻¹ at A, 39 cm⁻¹ at M and 50 cm⁻¹ at L. The softest has 81% of its kinetic energy on Cd and 19% on S, and moves the atoms mostly perpendicular to c.", "Branches, with each element's share of their kinetic energy: 6 from 0 to 140 cm⁻¹ (89% Cd, 11% S); 6 from 228 to 300 cm⁻¹ (89% S, 11% Cd). The gap between them is 88 cm⁻¹ wide, and the frequency of its upper edge is 1.63 times that of its lower edge.", "The mean frequency is 173 cm⁻¹. By element it is 99 for Cd and 246 for S. At 298 K the root-mean-square displacement along one axis, averaged over all directions, is 0.134 Å for Cd and 0.120 Å for S.", "The zero-point energy is 32.1 meV per atom, and the vibrational free energy, with it, is −30 meV per atom at 298 K, −173 at 600 K and −422 at 1000 K. At 298 K the entropy is 36.5 and the heat capacity at constant volume 23.2 J/(K·mol of atoms), which is 93% of 3R. These leave out anharmonicity, thermal expansion and any part of the electrons or spins.", "Along (ζ, 0, 0), ζ = 0: 0 (×3), 41 (×2), 134, 228, 235 (×2), 249 (×2), 294; ζ = 1/8*: 17, 19, 42, 48, 58, 131, 231, 239, 253, 256, 261, 293; ζ = 1/4: 32, 38, 50, 72, 88, 130, 239, 244, 261, 270, 289, 295; ζ = 3/8*: 38, 53, 55, 72, 116, 135, 249, 250, 269, 273, 288, 300; ζ = 1/2: 39, 52, 60, 70, 126, 138, 253, 255, 271, 272, 284, 296.", "Along (ζ, ζ, 0), ζ = 0: as above; ζ = 1/6*: 42, 46, 60, 73, 94, 131, 242, 253, 265, 271, 290, 294; ζ = 1/4: 57, 59, 68, 72, 117, 133, 255, 263, 273, 273, 286, 294; ζ = 1/3*: 64, 65, 66 (×2), 127 (×2), 263 (×2), 275, 277 (×2), 295; ζ = 1/2: 39, 52, 60, 70, 126, 138, 253, 255, 271, 272, 284, 296.", "Along (0, 0, ζ), ζ = 0: as above; ζ = 1/8*: 11 (×2), 29, 41 (×2), 132, 236 (×2), 248, 248 (×2), 294; ζ = 1/4: 20 (×2), 40 (×2), 54, 126, 237 (×2), 247 (×2), 280, 292; ζ = 3/8*: 28 (×2), 38 (×2), 76, 115, 240 (×2), 245 (×2), 287, 293; ζ = 1/2: 34 (×4), 98 (×2), 242 (×4), 290 (×2)."]}, "run_times": {"this_calculation": ["The learned potential PET-OMAD, relaxation, and finite-displacement phonons in a supercell (256 atoms, 24 displacements): 26 s on 4 vCPUs (AMD EPYC).", "phonopy, phonon spectrum and thermal properties from given force constants (4 atoms): 1 s on 4 vCPUs (AMD EPYC).", "phonopy, phonon dispersion from given force constants (4 atoms): 2 s on 4 vCPUs (AMD EPYC).", "Together these used 1.9 vCPU-minutes."]}}